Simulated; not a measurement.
{"formula": "MoB2", "space_group": "R-3m", "property": "dilute substitutional solute", "of": {"solute": "Sb"}, "method": {"name": "r²SCAN supercell, relaxed in a fixed cell and corrected for its strain", "program": "dft", "known_error": "In pure non-magnetic metals, plain r²SCAN missed 22 measured heats of solution by 0.13 eV on average and up to 0.5, 32 changes of volume by 0.6 Å³ and up to 3.8, with transition metals' the worst, and 18 bindings with a vacancy by 0.07 eV and up to 0.2, and all three heats at saturation were 0.3 to 0.7 eV too high; no compound was checked."}, "notes": ["One atom of Sb took the place of one of B or Mo in a supercell of 96 atoms that repeats every 9.8 Å, and the atoms were relaxed in the fixed cell. Each of three unlike sites was calculated.", "An element's sites are numbered in the order in which the structure lists them."], "structure": {"cell": {"a": 3.014, "c": 20.861}, "sites": [["Mo", "6c", 0, 0, 0.0755], ["B", "6c", 0, 0, 0.1816], ["B", "6c", 0, 0, 0.3322]], "relaxed_in": "r²SCAN", "starting_structure": "a calculated one from the Materials Project"}, "values": {"replaces": "B", "site": ["B", "6c", 0, 0, 0.1816], "heat_of_solution_from_its_element_eV": 4.92, "chemical_potential_of_the_replaced_atom_for_that_heat_from_its_element_eV": -0.3, "heat_of_solution_at_saturation_eV": 4.92, "change_of_volume_Å3_per_solute_atom": 16.3}, "ground_state": {"method": "r²SCAN", "program": "dft", "energy_above_hull_meV_per_atom": 0, "magnetic_order": "none"}, "notes_on_the_results": {"notes": ["Its heat of solution on B1 is 4.92 eV, counted from rhombohedral Sb (space group R-3m). That is for the growth of the host that favours the solute most, with a chemical potential, counted from the element at 0 K, of −0.30 eV for B, in equilibrium with solid MoB from the Materials Project. The heat would be 5.31 eV on Mo and 10.73 eV on B2, in the growth that favours each. So those differences needn't be site preferences. The Sb prefers the site of B1 to that of Mo by 0.98 eV where the host is grown poorest in B, and the site of B1 to that of Mo by 0.09 eV where it is poorest in Mo. None of the compounds of Sb that were calculated would form first in that growth, so the heat at saturation is the same. The higher the heat at saturation, the less dissolves.", "With the Sb on B1, relaxing moves the nearest atoms: 3 B by 0.37 Å outwards; 1 Mo by 0.25 Å outwards. The Sb stays on the site, and as nearest neighbours has 3 B at 2.21 Å and 4 Mo at 2.44 to 2.53 Å. By the cell's stress and the host's bulk modulus, each atom of Sb would swell the crystal by 16.3 Å³, or 178% of a mean atom's volume. For the fixed cell's strain, 0.19 eV has been taken off its energy there. For a large misfit, larger cells changed the heats by up to 0.2 eV in our three tests, and may change them by more. This state has no moments, and no run started with one on the solute.", "On Mo the Sb would change the volume by +7.6 Å³, and has 10 B at 2.13 to 2.62 Å. On B2 it would change the volume by +22.2 Å³, and has 3 B at 2.07 Å and 3 Mo at 2.46 Å.", "No site between the atoms was calculated. Each cell was relaxed again after the Sb had been pushed 0.3 Å off its place, so that no symmetry could hold it. That gained no more than 0.02 eV. A lower form may still have been missed. Zero-point motion and the entropy of vibrations are left out."]}, "run_times": {"this_property": ["Choice of a supercell: 3 s on 16 vCPUs (AMD EPYC).", "r²SCAN single point, 9 runs: from 17 s (6 atoms, 2,800 k-points) to 1.7 min (96 atoms, 175 k-points) on 16 vCPUs (AMD EPYC), summing to 7.8 min.", "r²SCAN relaxation in a fixed cell, 9 runs (96 atoms, 3×3×3 k-mesh): from 33 s (5 steps) to 92 s (6 steps) on 16 vCPUs (AMD EPYC), summing to 8.9 min.", "Together these used 4.5 vCPU-hours.", "Its runs, timed or not, include those on the perfect crystal, but not any shared ones behind its elements' energies and its competing phases."]}}